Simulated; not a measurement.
{"formula": "SrPd5Sn2", "space_group": "Immm", "property": "plasma frequency and Fermi velocity", "method": {"name": "r²SCAN", "program": "The DFT code and BoltzTraP2 26.3.1", "known_error": "In our tests on 28 metals, its plasma frequencies missed the measured ones by 13% in the median and were mostly too high, most of all in the magnets Fe and FeSn, at 1.7 and 2.6 times the measured."}, "notes": ["BoltzTraP2 interpolated the bands from 560 irreducible k-points. The sums over the Fermi surface are at 300 K, without spin–orbit coupling. The plasma frequency is Drude's, unscreened. All electrons are taken to have one mean free path λ, which isn't calculated. Correlations that make electrons heavier are left out."], "structure": {"cell": {"a": 4.072, "b": 7.296, "c": 10.777}, "sites": [["Sr", "2a", 0, 0, 0], ["Pd", "2d", 0.5, 0, 0.5], ["Pd", "8l", 0, 0.192, 0.3653], ["Sn", "4j", 0.5, 0, 0.2572]], "relaxed_in": "r²SCAN", "starting_structure": "a calculated one from the Alexandria database"}, "values": {"plasma_frequency_eV": 3.98, "rms_fermi_velocity_1e5_m_per_s": 5.12, "resistivity_times_mean_free_path_1e-16_ohm_m2": 17.6, "lowest_plasma_frequency_eV": 3.08, "highest_plasma_frequency_eV": 4.9, "resistivity_times_mean_free_path_along_best_axis_1e-16_ohm_m2": 12.5, "resistivity_times_mean_free_path_along_worst_axis_1e-16_ohm_m2": 25.3}, "ground_state": {"method": "r²SCAN", "program": "dft", "energy_above_hull_meV_per_atom": 84, "magnetic_order": "none"}, "notes_on_the_results": {"notes": ["The plasma frequency is 4.90 eV along b, 3.75 along c and 3.08 along a, with a root mean square of 3.98. On their own k-mesh, these sums have 0.46 states per eV and atom at the Fermi level.", "The resistivity times λ is 12.5 × 10⁻¹⁶ Ω m² along b, 19.7 along c and 25.3 along a, with a harmonic mean of 17.6."]}, "run_times": {"this_property": ["r²SCAN single point with band energies (8 atoms, 288 k-points, bands at 98 k-points): 37 s on 4 vCPUs (Intel Xeon).", "r²SCAN single point with band energies, 4 runs (8 atoms, 288 k-points): from 9 s (bands at 221 k-points) to 17 s (bands at 560 k-points) on 16 vCPUs (AMD EPYC), summing to 53 s.", "BoltzTraP2, band interpolation and Boltzmann transport, 3 runs (8 atoms, 5 bands): from 9 s (98 irreducible k-points) to 11 s (560 irreducible k-points) on 4 vCPUs (AMD EPYC), summing to 31 s.", "Together these used 19 vCPU-minutes."]}}